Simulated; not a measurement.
{"formula": "Na3Pm3HfS8", "space_group": "R-3m", "property": "electric field gradients and quadrupole couplings", "method": {"name": "r²SCAN+rVV10", "program": "our DFT code", "known_error": "In our tests on 74 crystals, 83 quadrupole couplings of various elements lay typically 10% from the measured ones, and within 25% four times in five, though small ones can be far off."}, "notes": ["The gradients are for atoms at rest. Vzz is the tensor's principal value of largest size. A coupling is the size of eQVzz/h, for the isotope's tabulated quadrupole moment Q (Stone, IAEA, INDC(NDS)-0833, 2021). A site's number counts its element's sites in the structure's order.", "Spin–orbit coupling is left out, which can move the gradients at and beside Hf. In our tests it moved some heavy elements' by next to nothing, and Bi's in Bi₂Se₃ by over half.", "Any hyperfine field from the 4f moments of Pm is left out.", "The remaining notes are on the crystal's structure and ground state.", "Pm is calculated as trivalent, with its 4f electrons held in the core, so their moment and levels are left out. Its PAW file is pslibrary's, regenerated with an added f projector that was set by agreement with VASP.", "The gap in r²SCAN+rVV10 is usually too narrow, but the 4f levels that are left out, above all Pr's and Tb's, can really lie inside a wide gap, and make the real one narrower still.", "The ground state's values with spin–orbit coupling are our DFT code's without it, plus the changes that VASP finds in r²SCAN, since our DFT code can't add it with our PAW files that hold 4f electrons in the core."], "structure": {"cell": {"a": 8.002, "c": 19.767}, "sites": [["Na", "9d", 0.5, 0, 0.5], ["Pm", "9e", 0.5, 0, 0], ["Hf", "3a", 0, 0, 0], ["S", "6c", 0, 0, 0.254], ["S", "18h", 0.1534, 0.8466, 0.074]], "relaxed_in": "r²SCAN+rVV10", "starting_structure": "a calculated one from the Alexandria database"}, "values": {"sites": {"Na": {"Vzz_1e21_V_per_m2": -0.158, "asymmetry": 0.7, "Vzz_axis": "at 41° to its shortest bond (to S)", "isotope": "23Na", "quadrupole_coupling_size_MHz": 0.397, "highest_NQR_line_MHz": 0.214}, "Pm": {"Vzz_1e21_V_per_m2": null}, "Hf": {"Vzz_1e21_V_per_m2": 0.53, "asymmetry": 0.0, "isotope": "177Hf", "quadrupole_coupling_size_MHz": 43.3, "highest_NQR_line_MHz": 9.27}, "S1": {"Vzz_1e21_V_per_m2": 0.79, "asymmetry": 0.0, "isotope": "33S", "quadrupole_coupling_size_MHz": 1.32, "highest_NQR_line_MHz": 0.662}, "S2": {"Vzz_1e21_V_per_m2": 1.54, "asymmetry": 0.24, "isotope": "33S", "quadrupole_coupling_size_MHz": 2.58, "highest_NQR_line_MHz": 1.3}}}, "ground_state": {"method": "r²SCAN+rVV10", "program": "our DFT code", "energy_above_hull_meV_per_atom": 29, "magnetic_order_without_4f_moments": "none"}, "notes_on_the_results": {"notes": ["In 10²¹ V/m², Vzz comes out as +6.5 (asymmetry 0.12) at Pm. That isn't given as a value, since the 4f electrons are frozen as a round shell, which leaves out their own gradient."]}, "run_times": {"this_property": ["Our DFT code, r²SCAN+rVV10 single point with electric field gradients (15 atoms, 5×5×5 k-mesh): 31 s on 4 vCPUs (Intel Xeon)."]}}